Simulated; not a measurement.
{"formula": "RbTeF5", "space_group": "Pnma", "property": "spin–orbit splittings at the band edges", "method": {"name": "r²SCAN with spin–orbit coupling", "program": "dft", "known_error": "In our tests on 11 semiconductors with no atom heavier than tellurium, r²SCAN's split-off energies were typically 5% under the measured ones (in Carrier and Wei, arXiv:cond-mat/0403409), while its gaps are usually too narrow, and its spin splittings have had only one test against measurement (Sakano et al., arXiv:1205.3005)."}, "notes": ["The bands, and so the gap, were made self-consistent with spin–orbit coupling, with no atom moved.", "The crystal has an inversion, which with time reversal keeps every level twofold, so no band's spins are split.", "Coordinates of k are in the reciprocal axes of the conventional cell.", "The remaining notes are on the crystal's structure and ground state.", "The gap of a halide in r²SCAN is typically 25 to 35% too narrow, by our tests."], "values": {"r²SCAN_gap_without_the_coupling_eV": 5.69, "r²SCAN_gap_with_the_coupling_eV": 5.61, "valence_top_at": "near k = (0, 0.42, 0)", "conduction_bottom_at": "Γ", "valence_spin_splitting_meV": 0, "valence_spin_splitting_coefficient_α_eV_Å": 0, "conduction_spin_splitting_meV": 0, "conduction_spin_splitting_coefficient_α_eV_Å": 0}, "structure": {"cell": {"a": 13.887, "b": 6.28, "c": 11.398}, "sites": [["Rb", "4c", 0.095, 0.25, 0.008], ["Rb", "4c", 0.4023, 0.25, 0.8399], ["Te", "4c", 0.2422, 0.25, 0.5357], ["Te", "4c", 0.4215, 0.25, 0.215], ["F", "4c", 0.0533, 0.25, 0.3295], ["F", "4c", 0.379, 0.25, 0.5128], ["F", "8d", 0.0249, 0.5226, 0.8191], ["F", "8d", 0.0805, 0.535, 0.5882], ["F", "8d", 0.2172, 0.5338, 0.1524], ["F", "8d", 0.2433, 0.5228, 0.9148]], "relaxed_in": "r²SCAN", "starting_structure": "a measured one from the Crystallography Open Database"}, "ground_state": {"method": "r²SCAN", "program": "dft", "energy_above_hull_meV_per_atom": 0, "magnetic_order": "none"}, "notes_on_the_results": {"notes": ["Without the coupling, neither edge is a threefold level that lies clear of the other bands, so no split-off energy is given."]}, "run_times": {"this_property": ["r²SCAN+SOC single point with band energies (56 atoms, 12 k-points, with a search for the band edges over many further k-points): 67 s on 16 vCPUs (AMD EPYC)."]}}